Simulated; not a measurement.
{"formula": "Sc2Ni3Si", "space_group": "P6_3/mmc", "property": "surface energy and work function", "of": {"face": "(1 0 -1 2)", "termination": "Sc, with 2 Ni at 0.34 Å, Sc at 0.68 Å and Ni at 0.82 Å beneath it as cut"}, "method": {"name": "r²SCAN on a slab", "program": "dft", "known_error": "In our r²SCAN tests, work functions were 0.2 eV too low on average and up to 0.7 (37 faces of 16 crystals), and five elements' mean surface energies within 21% of measurement; compounds' are untested."}, "notes": ["The slab has no spin, so any moment that Ni would take up at the face is left out.", "The surface stress is rough: in our test on one face of a metal, it went from 0.8 to 1.9 N/m with the mesh and the thickness.", "The cut breaks 31.5 Sc–Ni (2.76 to 2.88 Å), 10.5 Ni–Si (2.40 Å), 10.5 Sc–Sc (2.92 to 3.01 Å), 7.0 Ni–Ni (2.50 Å) and 7.0 Sc–Si (2.90 Å) bonds per nm², for the two new faces together.", "The slab is bare and stoichiometric. A learned potential (PET-OMat) chose its cut and starting positions, from which r²SCAN relaxed it. A reconstruction may have been missed, and no other thickness was tried."], "values": {"surface_energy_J_per_m2": 1.87, "work_function_eV": 3.15, "tensile_surface_stress_averaged_over_directions_N_per_m": 1.6, "outer_atoms_move_out_from_slab_middle_A": {"Sc": -0.18}}, "structure": {"cell": {"a": 4.967, "c": 7.649}, "sites": [["Sc", "4f", "1/3", "2/3", 0.0594], ["Ni", "6h", 0.8322, 0.6644, 0.25], ["Si", "2a", 0, 0, 0]], "relaxed_in": "r²SCAN", "starting_structure": "a calculated one from the Materials Cloud three-dimensional crystals database, as copied in the data set Massive Atomic Diversity", "slab": {"atoms": 48, "thickness_A": 11.4, "surface_cell": {"a": 4.97, "b": 11.51, "gamma": 90.0}}}, "ground_state": {"method": "r²SCAN", "program": "dft", "energy_above_hull_meV_per_atom": 0, "magnetic_order": "none"}, "run_times": {"this_property": ["The learned potential PET-OMat, first guess at the structure, which DFT may not use (12 atoms): 9 s on 4 vCPUs (AMD EPYC).", "The learned potential PET-OMat, screening and relaxations of candidate slabs, 3 runs (at most 112 atoms): from 61 s (1 face) to 2.1 min (12 faces) on 16 vCPUs (AMD EPYC), summing to 4.2 min.", "r²SCAN relaxation in a fixed cell, 3 runs (cell with vacuum, 5 steps): from 13 s (24 atoms, 64 k-points) to 98 s (48 atoms, 40 k-points) on 16 vCPUs, summing to 3.0 min.", "r²SCAN relaxation in a fixed cell (36 atoms, 40 k-points, cell with vacuum, 4 steps): 2.8 min on 4 vCPUs (Intel Xeon).", "r²SCAN single point (48 atoms, 55 k-points, cell with vacuum): 4 s on one H100 GPU.", "r²SCAN single point, 2 runs (12 atoms): 29 s (1,089 k-points) and 4.2 min (1,265 k-points) on 4 vCPUs (Intel Xeon).", "r²SCAN single point, 5 runs: from 11 s (24 atoms, 121 k-points, cell with vacuum) to 2.0 min (48 atoms, 77 k-points, cell with vacuum) on 16 vCPUs, summing to 4.0 min.", "Together these used 3.5 vCPU-hours and 4 s of an H100.", "These runs were for 4 cuts of its faces together."]}}